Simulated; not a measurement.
{"formula": "La2MgAu4Sn3", "space_group": "P-4m2", "property": "Bader charges", "method": {"name": "r²SCAN, with Bader's analysis of the density", "program": "our DFT code", "known_error": "In our tests on over 100 crystals, our DFT code's and VASP's mean charges of an element differed by 0.01 e in the median, and by about 0.3 e at most, in perchlorates, where our DFT code's match a calculation with all the electrons."}, "notes": ["Sites are numbered by element in the order of the structure's list, and are given only where an element's atoms differ by 0.05 e or more.", "A Bader charge is not an oxidation state: in a salt it's usually smaller, and in an alloy it also counts how the atoms share the space.", "Our own script averages the atoms' charges, and gives any maximum of the density on a bond between two like atoms of a non-metal or metalloid to those atoms.", "Electrons between the atoms, as in an electride, count as an atom's unless the density has a maximum there.", "The values leave out spin–orbit coupling."], "values": {"mean_charges_e": {"La": 1.59, "Mg": 1.54, "Au": -1.31, "Sn": 0.17}, "charges_of_unlike_sites_e": {"Au1": -0.91, "Au2": -0.88, "Au3": -1.72, "Sn1": 0.11, "Sn2": 0.2}, "mean_basin_volumes_Å3": {"La": 24.3, "Mg": 6.9, "Au": 28.6, "Sn": 23.0}}, "structure": {"cell": {"a": 4.585, "c": 11.362}, "sites": [["La", "2g", 0, 0.5, 0.2649], ["Mg", "1a", 0, 0, 0], ["Au", "1c", 0.5, 0.5, 0.5], ["Au", "1d", 0, 0, 0.5], ["Au", "2g", 0, 0.5, 0.8681], ["Sn", "1b", 0.5, 0.5, 0], ["Sn", "2g", 0, 0.5, 0.6353]], "relaxed_in": "r²SCAN", "starting_structure": "a calculated one from the Alexandria database"}, "ground_state": {"method": "r²SCAN", "program": "our DFT code", "energy_above_hull_meV_per_atom": 15, "magnetic_order": "none"}, "run_times": {"this_property": ["Our DFT code, r²SCAN single point with Bader charges (10 atoms, 384 k-points): 38 s on 4 vCPUs (AMD EPYC)."]}}